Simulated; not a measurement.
{"series": "N atoms in place of O in amorphous In–Ga–Zn oxide (In:Ga:Zn = 3:1:2)", "what_changes": "the site, named by the metals about the O that was taken out", "about": "These values are gathered from the members' own records, and the series may have further members that aren't given here. A pair of members is compared in the methods that have both. The methods disagree on it if two put it in opposite orders, each by more than any stated margin, and it's otherwise too close to tell if one is within that margin. Signs are counted likewise. A percentage is null where the mean size is within the margin. Agreement between methods doesn't show that they're right.", "quantities": [{"quantity": "the level (+1/−1) from the conduction edge, in eV"}, {"quantity": "the level (+1/0) from the conduction edge, in eV"}, {"quantity": "the level (0/−1) from the conduction edge, in eV"}, {"quantity": "the level (+1/−1) over the valence edge, in eV"}, {"quantity": "the level (+1/0) over the valence edge, in eV"}, {"quantity": "the level (0/−1) over the valence edge, in eV"}, {"quantity": "the correlation energy U, which is the second electron's level less the first's, in eV"}, {"quantity": "the formation energy at charge +1, in eV", "methods_and_checks": ["Plane-wave PAW DFT in our DFT code, in periodic amorphous cells of about 72 metal atoms that a learned potential quenched and r²SCAN relaxed. r²SCAN found the structures, and the hybrids are single points there. DD-PBE0 has 1/ε∞ of exact exchange, and HISS is a double range-separated hybrid. Each site is an O that was chosen at random, apart from its cell's others. \"HSE06, relaxed\" is no single point, but has each structure converged again in HSE06. At each charge DFT relaxed starting structures about the site. Where a first round of those gave a form of the wanted sort, with an even number of electrons, a learned potential proposed more. The lowest form of that sort was taken, which needn't be the lowest in the cell. Where hops were searched, it then settled, step by step, into any lower minimum that it reaches with its charge kept, either over less than 0.2 eV or, if that minimum is no hop away, by a way no higher than its lowest hop. The film wasn't annealed about it. At −1 it's the ion N³⁻ at the chosen O's site, or within 2.5 Å of it. At 0 that N has one hole, and at +1 it's bonded to a neighbouring O, wherever the two then lie. A lone N with two holes, or one that is bonded to several O, wasn't searched. A single hole counts as trapped if two atoms have at least 0.45 of its spin in r²SCAN, by Hirshfeld's moments. r²SCAN tends to spread a hole, and to distort the film too little about it. It may find none where a hybrid would, and the hybrids' single points may bind one too weakly. That, or a missed form, would make the correlation energy U too low. A formation energy has the Fermi level at the same method's conduction edge, counts N from ½N₂ and O from ½O₂ at rest, and has Kumagai and Oba's correction for a charge's images. A level (q/q′) is the Fermi level at which those charges' lowest forms tie. Unless they say otherwise, levels are counted from the same method's conduction edge in the perfect cell, with its atoms at rest, so a positive one is in the band. The valence edge is that cell's highest filled level, and a level under it means that the holes would rather be in the band. Two charges' forms may lie at different places, and what is calculated from both then includes the energy of that move. A site that has no such form, as one that traps nothing, has no value. At 30 sites of ten such defects in three compositions, r²SCAN's search was repeated with up to twice the starts and other random shakes. Of their 55 forms, 51 kept their energy within 0.05 eV. The other four differed by 0.3 to 0.5 eV (20 to 35% of r²SCAN's mean gap), two each way, so a search can miss a lower form. In cells four times as large, relaxed again in r²SCAN at the lower cutoff and with no new search, 55 formation energies moved by 0.13 eV, and 39 levels by 0.12 (root mean squares; both about 9% of that gap). Those of charged added O, of two holes and of two trapped electrons moved by up to 0.5. At the same structures, 16 r²SCAN levels differed in VASP by 0.04 eV, and 47 formation energies by 0.08 (root mean squares; 3 and 6% of that gap). From each method's conduction edge, 27 two-electron levels of added O, and of N, F or Cl in an O's place, lay on average 0.60 eV higher in r²SCAN than in the RPA with G₀W₀'s edge, and 0.42 higher in HSE06 (20 and 14% of G₀W₀'s gap). DD-PBE0's and HISS's differed from the RPA's by 2 and 4% of it (root mean squares). No energy or level of this defect in an amorphous film was compared with a measurement, so those and their trends with composition are unchecked. In crystals, the enthalpies of making Zn₃N₂, GaN and InN from their metals' oxides and N₂, with O₂ given off, were compared with measured ones, at 298 K and with r²SCAN's harmonic modes. HSE06's were 8% too low (0.39 eV for each N; a root mean square), which misses our bar of 0.2 eV, DD-PBE0's 8%, r²SCAN's 6% and HISS's 3%. HSE06's changes between metals were off by 22% of the measured changes, within our bar of 50%. In crystalline ZnO, the (0/−1) level's depth under the conduction edge was compared with a measured optical threshold. HSE06's was 45% too shallow (0.95 eV), which misses our bar of 0.3 eV, r²SCAN's 72%, DD-PBE0's 30% and HISS's 27%, though a threshold can overstate a level's depth. There HSE06 puts most of the neutral form's hole on N, as is observed. The level's change between oxides is unchecked. HSE06's gap of amorphous InGaZnO₄ is 21% under measured ones, and DD-PBE0's and HISS's are 8 to 9% over."], "members": [{"member": "cell 1, site 120 (In2Zn2)", "note": "Its defect led to a lower form of the cell.", "r²SCAN": 5.07, "HSE06": 5.2, "DD-PBE0": 5.58, "HISS": 5.98, "HSE06, relaxed": 5.22}, {"member": "cell 1, site 154 (InGaZn2)", "r²SCAN": 4.85, "HSE06": 4.91, "DD-PBE0": 5.27, "HISS": 5.47, "HSE06, relaxed": 4.91}, {"member": "cell 2, site 145 (In2Ga)", "note": "One of its forms is shallow in r²SCAN."}, {"member": "cell 2, site 148 (In2GaZn)", "r²SCAN": 4.64, "HSE06": 4.39, "DD-PBE0": 4.74, "HISS": 4.75, "HSE06, relaxed": 4.46}, {"member": "cell 3, site 135 (In2Ga)", "r²SCAN": 4.64, "HSE06": 4.73, "DD-PBE0": 5.09, "HISS": 5.3, "HSE06, relaxed": 4.76}, {"member": "cell 3, site 82 (In3)", "r²SCAN": 6.24, "HSE06": 6.33, "DD-PBE0": 6.7, "HISS": 7.01, "HSE06, relaxed": 6.35}, {"member": "cell 4, site 139 (InGaZn2)", "r²SCAN": 4.86, "HSE06": 5.03, "DD-PBE0": 5.4, "HISS": 5.81, "HSE06, relaxed": 5.05}, {"member": "cell 4, site 73 (In2GaZn)", "r²SCAN": 5.25, "HSE06": 5.25, "DD-PBE0": 5.61, "HISS": 5.73, "HSE06, relaxed": 5.3}, {"member": "cell 5, site 82 (In3)", "r²SCAN": 4.89, "HSE06": 5.14, "DD-PBE0": 5.52, "HISS": 5.93, "HSE06, relaxed": 5.17}, {"member": "cell 5, site 86 (In4)", "r²SCAN": 5.78, "HSE06": 6.0, "DD-PBE0": 6.38, "HISS": 6.83}, {"member": "cell 6, site 148 (InZn2)", "r²SCAN": 5.27, "HSE06": 5.45, "DD-PBE0": 5.82, "HISS": 6.15, "HSE06, relaxed": 5.46}, {"member": "cell 6, site 90 (In3)", "note": "Its defect led to a lower form of the cell.", "r²SCAN": 5.33, "HSE06": 5.43, "DD-PBE0": 5.81, "HISS": 6.2, "HSE06, relaxed": 5.43}, {"member": "cell 7, site 103 (In4)", "r²SCAN": 5.3, "HSE06": 5.36, "DD-PBE0": 5.73, "HISS": 6.07, "HSE06, relaxed": 5.33}, {"member": "cell 7, site 147 (In3Ga)", "r²SCAN": 4.65, "HSE06": 4.67, "DD-PBE0": 5.03, "HISS": 5.22, "HSE06, relaxed": 4.75}]}, {"quantity": "the formation energy at charge 0, in eV", "methods_and_checks": ["Plane-wave PAW DFT in our DFT code, in periodic amorphous cells of about 72 metal atoms that a learned potential quenched and r²SCAN relaxed. r²SCAN found the structures, and the hybrids are single points there. DD-PBE0 has 1/ε∞ of exact exchange, and HISS is a double range-separated hybrid. Each site is an O that was chosen at random, apart from its cell's others. \"HSE06, relaxed\" is no single point, but has each structure converged again in HSE06. At each charge DFT relaxed starting structures about the site. Where a first round of those gave a form of the wanted sort, with an even number of electrons, a learned potential proposed more. The lowest form of that sort was taken, which needn't be the lowest in the cell. Where hops were searched, it then settled, step by step, into any lower minimum that it reaches with its charge kept, either over less than 0.2 eV or, if that minimum is no hop away, by a way no higher than its lowest hop. The film wasn't annealed about it. At −1 it's the ion N³⁻ at the chosen O's site, or within 2.5 Å of it. At 0 that N has one hole, and at +1 it's bonded to a neighbouring O, wherever the two then lie. A lone N with two holes, or one that is bonded to several O, wasn't searched. A single hole counts as trapped if two atoms have at least 0.45 of its spin in r²SCAN, by Hirshfeld's moments. r²SCAN tends to spread a hole, and to distort the film too little about it. It may find none where a hybrid would, and the hybrids' single points may bind one too weakly. That, or a missed form, would make the correlation energy U too low. A formation energy has the Fermi level at the same method's conduction edge, counts N from ½N₂ and O from ½O₂ at rest, and has Kumagai and Oba's correction for a charge's images. A level (q/q′) is the Fermi level at which those charges' lowest forms tie. Unless they say otherwise, levels are counted from the same method's conduction edge in the perfect cell, with its atoms at rest, so a positive one is in the band. The valence edge is that cell's highest filled level, and a level under it means that the holes would rather be in the band. Two charges' forms may lie at different places, and what is calculated from both then includes the energy of that move. A site that has no such form, as one that traps nothing, has no value. At 30 sites of ten such defects in three compositions, r²SCAN's search was repeated with up to twice the starts and other random shakes. Of their 55 forms, 51 kept their energy within 0.05 eV. The other four differed by 0.3 to 0.5 eV (20 to 35% of r²SCAN's mean gap), two each way, so a search can miss a lower form. In cells four times as large, relaxed again in r²SCAN at the lower cutoff and with no new search, 55 formation energies moved by 0.13 eV, and 39 levels by 0.12 (root mean squares; both about 9% of that gap). Those of charged added O, of two holes and of two trapped electrons moved by up to 0.5. At the same structures, 16 r²SCAN levels differed in VASP by 0.04 eV, and 47 formation energies by 0.08 (root mean squares; 3 and 6% of that gap). From each method's conduction edge, 27 two-electron levels of added O, and of N, F or Cl in an O's place, lay on average 0.60 eV higher in r²SCAN than in the RPA with G₀W₀'s edge, and 0.42 higher in HSE06 (20 and 14% of G₀W₀'s gap). DD-PBE0's and HISS's differed from the RPA's by 2 and 4% of it (root mean squares). No energy or level of this defect in an amorphous film was compared with a measurement, so those and their trends with composition are unchecked. In crystals, the enthalpies of making Zn₃N₂, GaN and InN from their metals' oxides and N₂, with O₂ given off, were compared with measured ones, at 298 K and with r²SCAN's harmonic modes. HSE06's were 8% too low (0.39 eV for each N; a root mean square), which misses our bar of 0.2 eV, DD-PBE0's 8%, r²SCAN's 6% and HISS's 3%. HSE06's changes between metals were off by 22% of the measured changes, within our bar of 50%. In crystalline ZnO, the (0/−1) level's depth under the conduction edge was compared with a measured optical threshold. HSE06's was 45% too shallow (0.95 eV), which misses our bar of 0.3 eV, r²SCAN's 72%, DD-PBE0's 30% and HISS's 27%, though a threshold can overstate a level's depth. There HSE06 puts most of the neutral form's hole on N, as is observed. The level's change between oxides is unchecked. HSE06's gap of amorphous InGaZnO₄ is 21% under measured ones, and DD-PBE0's and HISS's are 8 to 9% over."], "members": [{"member": "cell 1, site 120 (In2Zn2)", "note": "Its defect led to a lower form of the cell.", "r²SCAN": 4.69, "HSE06": 4.79, "DD-PBE0": 4.8, "HISS": 4.9, "HSE06, relaxed": 4.79}, {"member": "cell 1, site 154 (InGaZn2)", "r²SCAN": 4.46, "HSE06": 4.69, "DD-PBE0": 4.71, "HISS": 4.85, "HSE06, relaxed": 4.66}, {"member": "cell 2, site 145 (In2Ga)", "r²SCAN": 4.53, "HSE06": 4.56, "DD-PBE0": 4.56, "HISS": 4.64, "HSE06, relaxed": 4.59}, {"member": "cell 2, site 148 (In2GaZn)", "r²SCAN": 4.57, "HSE06": 4.68, "DD-PBE0": 4.7, "HISS": 4.82, "HSE06, relaxed": 4.7}, {"member": "cell 3, site 135 (In2Ga)", "r²SCAN": 4.56, "HSE06": 4.62, "DD-PBE0": 4.62, "HISS": 4.71, "HSE06, relaxed": 4.62}, {"member": "cell 3, site 82 (In3)", "r²SCAN": 4.7, "HSE06": 4.68, "DD-PBE0": 4.68, "HISS": 4.73, "HSE06, relaxed": 4.68}, {"member": "cell 4, site 139 (InGaZn2)", "r²SCAN": 4.73, "HSE06": 4.9, "DD-PBE0": 4.92, "HISS": 5.05, "HSE06, relaxed": 4.89}, {"member": "cell 4, site 73 (In2GaZn)", "r²SCAN": 4.76, "HSE06": 4.86, "DD-PBE0": 4.87, "HISS": 4.94, "HSE06, relaxed": 4.83}, {"member": "cell 5, site 82 (In3)", "r²SCAN": 4.55, "HSE06": 4.59, "DD-PBE0": 4.59, "HISS": 4.67, "HSE06, relaxed": 4.59}, {"member": "cell 5, site 86 (In4)", "r²SCAN": 4.75, "HSE06": 4.89, "DD-PBE0": 4.9, "HISS": 5.08}, {"member": "cell 6, site 148 (InZn2)", "r²SCAN": 4.53, "HSE06": 4.61, "DD-PBE0": 4.61, "HISS": 4.64, "HSE06, relaxed": 4.6}, {"member": "cell 6, site 90 (In3)", "note": "Its defect led to a lower form of the cell.", "r²SCAN": 4.48, "HSE06": 4.51, "DD-PBE0": 4.51, "HISS": 4.56, "HSE06, relaxed": 4.51}, {"member": "cell 7, site 103 (In4)", "r²SCAN": 4.83, "HSE06": 4.86, "DD-PBE0": 4.87, "HISS": 4.96, "HSE06, relaxed": 4.87}, {"member": "cell 7, site 147 (In3Ga)", "r²SCAN": 4.54, "HSE06": 4.56, "DD-PBE0": 4.57, "HISS": 4.64, "HSE06, relaxed": 4.59}], "agreement": {"margin": 0.05, "all methods": {"on_each_member's_sign": {"agree": 14, "disagree": 0}, "on_each_pair's_order": {"agree": 51, "disagree": 9, "too_close_to_tell": 31}}, "HSE06 against r²SCAN": {"on_each_member's_sign": {"agree": 14, "disagree": 0}, "on_each_pair's_order": {"agree": 54, "disagree": 5, "too_close_to_tell": 32}, "mean_difference": 0.08, "mean_absolute_difference_as_percent_of_the_mean_size": 1.8, "mean_absolute_difference_in_changes_between_members_as_percent_of_their_mean_size": 56.0}, "DD-PBE0 against r²SCAN": {"on_each_member's_sign": {"agree": 14, "disagree": 0}, "on_each_pair's_order": {"agree": 55, "disagree": 5, "too_close_to_tell": 31}, "mean_difference": 0.0879, "mean_absolute_difference_as_percent_of_the_mean_size": 2.0, "mean_absolute_difference_in_changes_between_members_as_percent_of_their_mean_size": 61.0}, "HISS against r²SCAN": {"on_each_member's_sign": {"agree": 14, "disagree": 0}, "on_each_pair's_order": {"agree": 52, "disagree": 9, "too_close_to_tell": 30}, "mean_difference": 0.179, "mean_absolute_difference_as_percent_of_the_mean_size": 3.9, "mean_absolute_difference_in_changes_between_members_as_percent_of_their_mean_size": 88.7}, "HSE06, relaxed against r²SCAN": {"on_each_member's_sign": {"agree": 13, "disagree": 0}, "on_each_pair's_order": {"agree": 45, "disagree": 4, "too_close_to_tell": 29}, "mean_difference": 0.0762, "mean_absolute_difference_as_percent_of_the_mean_size": 1.7, "mean_absolute_difference_in_changes_between_members_as_percent_of_their_mean_size": 48.8}}}, {"quantity": "the formation energy at charge −1, in eV", "methods_and_checks": ["Plane-wave PAW DFT in our DFT code, in periodic amorphous cells of about 72 metal atoms that a learned potential quenched and r²SCAN relaxed. r²SCAN found the structures, and the hybrids are single points there. DD-PBE0 has 1/ε∞ of exact exchange, and HISS is a double range-separated hybrid. Each site is an O that was chosen at random, apart from its cell's others. \"HSE06, relaxed\" is no single point, but has each structure converged again in HSE06. At each charge DFT relaxed starting structures about the site. Where a first round of those gave a form of the wanted sort, with an even number of electrons, a learned potential proposed more. The lowest form of that sort was taken, which needn't be the lowest in the cell. Where hops were searched, it then settled, step by step, into any lower minimum that it reaches with its charge kept, either over less than 0.2 eV or, if that minimum is no hop away, by a way no higher than its lowest hop. The film wasn't annealed about it. At −1 it's the ion N³⁻ at the chosen O's site, or within 2.5 Å of it. At 0 that N has one hole, and at +1 it's bonded to a neighbouring O, wherever the two then lie. A lone N with two holes, or one that is bonded to several O, wasn't searched. A single hole counts as trapped if two atoms have at least 0.45 of its spin in r²SCAN, by Hirshfeld's moments. r²SCAN tends to spread a hole, and to distort the film too little about it. It may find none where a hybrid would, and the hybrids' single points may bind one too weakly. That, or a missed form, would make the correlation energy U too low. A formation energy has the Fermi level at the same method's conduction edge, counts N from ½N₂ and O from ½O₂ at rest, and has Kumagai and Oba's correction for a charge's images. A level (q/q′) is the Fermi level at which those charges' lowest forms tie. Unless they say otherwise, levels are counted from the same method's conduction edge in the perfect cell, with its atoms at rest, so a positive one is in the band. The valence edge is that cell's highest filled level, and a level under it means that the holes would rather be in the band. Two charges' forms may lie at different places, and what is calculated from both then includes the energy of that move. A site that has no such form, as one that traps nothing, has no value. At 30 sites of ten such defects in three compositions, r²SCAN's search was repeated with up to twice the starts and other random shakes. Of their 55 forms, 51 kept their energy within 0.05 eV. The other four differed by 0.3 to 0.5 eV (20 to 35% of r²SCAN's mean gap), two each way, so a search can miss a lower form. In cells four times as large, relaxed again in r²SCAN at the lower cutoff and with no new search, 55 formation energies moved by 0.13 eV, and 39 levels by 0.12 (root mean squares; both about 9% of that gap). Those of charged added O, of two holes and of two trapped electrons moved by up to 0.5. At the same structures, 16 r²SCAN levels differed in VASP by 0.04 eV, and 47 formation energies by 0.08 (root mean squares; 3 and 6% of that gap). From each method's conduction edge, 27 two-electron levels of added O, and of N, F or Cl in an O's place, lay on average 0.60 eV higher in r²SCAN than in the RPA with G₀W₀'s edge, and 0.42 higher in HSE06 (20 and 14% of G₀W₀'s gap). DD-PBE0's and HISS's differed from the RPA's by 2 and 4% of it (root mean squares). No energy or level of this defect in an amorphous film was compared with a measurement, so those and their trends with composition are unchecked. In crystals, the enthalpies of making Zn₃N₂, GaN and InN from their metals' oxides and N₂, with O₂ given off, were compared with measured ones, at 298 K and with r²SCAN's harmonic modes. HSE06's were 8% too low (0.39 eV for each N; a root mean square), which misses our bar of 0.2 eV, DD-PBE0's 8%, r²SCAN's 6% and HISS's 3%. HSE06's changes between metals were off by 22% of the measured changes, within our bar of 50%. In crystalline ZnO, the (0/−1) level's depth under the conduction edge was compared with a measured optical threshold. HSE06's was 45% too shallow (0.95 eV), which misses our bar of 0.3 eV, r²SCAN's 72%, DD-PBE0's 30% and HISS's 27%, though a threshold can overstate a level's depth. There HSE06 puts most of the neutral form's hole on N, as is observed. The level's change between oxides is unchecked. HSE06's gap of amorphous InGaZnO₄ is 21% under measured ones, and DD-PBE0's and HISS's are 8 to 9% over."], "members": [{"member": "cell 1, site 120 (In2Zn2)", "note": "Its defect led to a lower form of the cell.", "r²SCAN": 4.59, "HSE06": 4.41, "DD-PBE0": 4.09, "HISS": 4.23, "HSE06, relaxed": 4.37}, {"member": "cell 1, site 154 (InGaZn2)", "r²SCAN": 3.71, "HSE06": 3.44, "DD-PBE0": 3.11, "HISS": 3.13, "HSE06, relaxed": 3.41}, {"member": "cell 2, site 145 (In2Ga)", "note": "One of its forms is shallow in r²SCAN.", "r²SCAN": 4.69, "HSE06": 4.45, "DD-PBE0": 4.13, "HISS": 4.23, "HSE06, relaxed": 4.45}, {"member": "cell 2, site 148 (In2GaZn)", "r²SCAN": 3.86, "HSE06": 3.57, "DD-PBE0": 3.24, "HISS": 3.31, "HSE06, relaxed": 3.55}, {"member": "cell 3, site 135 (In2Ga)", "note": "Its own metals are In2GaZn.", "r²SCAN": 4.37, "HSE06": 4.11, "DD-PBE0": 3.8, "HISS": 3.98, "HSE06, relaxed": 4.06}, {"member": "cell 3, site 82 (In3)", "note": "One of its forms is shallow in r²SCAN.", "r²SCAN": 4.76, "HSE06": 4.54, "DD-PBE0": 4.22, "HISS": 4.41, "HSE06, relaxed": 4.48}, {"member": "cell 4, site 139 (InGaZn2)", "r²SCAN": 4.36, "HSE06": 4.16, "DD-PBE0": 3.84, "HISS": 3.97, "HSE06, relaxed": 4.11}, {"member": "cell 4, site 73 (In2GaZn)", "r²SCAN": 3.7, "HSE06": 3.44, "DD-PBE0": 3.12, "HISS": 3.2, "HSE06, relaxed": 3.4}, {"member": "cell 5, site 82 (In3)", "note": "One of its forms is shallow in r²SCAN.", "r²SCAN": 5.09, "HSE06": 4.97, "DD-PBE0": 4.66, "HISS": 4.93, "HSE06, relaxed": 4.93}, {"member": "cell 5, site 86 (In4)", "r²SCAN": 3.99, "HSE06": 3.77, "DD-PBE0": 3.45, "HISS": 3.64}, {"member": "cell 6, site 148 (InZn2)", "note": "Its own metals are In2Zn2.", "r²SCAN": 4.41, "HSE06": 4.31, "DD-PBE0": 4.0, "HISS": 4.26, "HSE06, relaxed": 4.25}, {"member": "cell 6, site 90 (In3)", "note": "Its defect led to a lower form of the cell. One of its forms is shallow in r²SCAN.", "r²SCAN": 4.52, "HSE06": 4.31, "DD-PBE0": 3.99, "HISS": 4.15, "HSE06, relaxed": 4.24}, {"member": "cell 7, site 103 (In4)", "r²SCAN": 4.42, "HSE06": 4.05, "DD-PBE0": 3.72, "HISS": 3.74, "HSE06, relaxed": 4.04}, {"member": "cell 7, site 147 (In3Ga)", "r²SCAN": 3.82, "HSE06": 3.56, "DD-PBE0": 3.23, "HISS": 3.31, "HSE06, relaxed": 3.51}], "agreement": {"margin": 0.05, "all methods": {"on_each_member's_sign": {"agree": 14, "disagree": 0}, "on_each_pair's_order": {"agree": 78, "disagree": 2, "too_close_to_tell": 11}}, "HSE06 against r²SCAN": {"on_each_member's_sign": {"agree": 14, "disagree": 0}, "on_each_pair's_order": {"agree": 81, "disagree": 1, "too_close_to_tell": 9}, "mean_difference": -0.229, "mean_absolute_difference_as_percent_of_the_mean_size": 5.3, "mean_absolute_difference_in_changes_between_members_as_percent_of_their_mean_size": 15.4}, "DD-PBE0 against r²SCAN": {"on_each_member's_sign": {"agree": 14, "disagree": 0}, "on_each_pair's_order": {"agree": 81, "disagree": 1, "too_close_to_tell": 9}, "mean_difference": -0.549, "mean_absolute_difference_as_percent_of_the_mean_size": 12.8, "mean_absolute_difference_in_changes_between_members_as_percent_of_their_mean_size": 16.8}, "HISS against r²SCAN": {"on_each_member's_sign": {"agree": 14, "disagree": 0}, "on_each_pair's_order": {"agree": 79, "disagree": 2, "too_close_to_tell": 10}, "mean_difference": -0.414, "mean_absolute_difference_as_percent_of_the_mean_size": 9.6, "mean_absolute_difference_in_changes_between_members_as_percent_of_their_mean_size": 33.9}, "HSE06, relaxed against r²SCAN": {"on_each_member's_sign": {"agree": 13, "disagree": 0}, "on_each_pair's_order": {"agree": 68, "disagree": 1, "too_close_to_tell": 9}, "mean_difference": -0.269, "mean_absolute_difference_as_percent_of_the_mean_size": 6.2, "mean_absolute_difference_in_changes_between_members_as_percent_of_their_mean_size": 14.1}}}, {"quantity": "the energy of filling the same site's vacancy from ½N₂, from charge 0 to −1, with electrons at the conduction edge, in eV", "methods_and_checks": ["Plane-wave PAW DFT in our DFT code, in periodic amorphous cells of about 72 metal atoms that a learned potential quenched and r²SCAN relaxed. r²SCAN found the structures, and the hybrids are single points there. DD-PBE0 has 1/ε∞ of exact exchange, and HISS is a double range-separated hybrid. Each site is an O that was chosen at random, apart from its cell's others. \"HSE06, relaxed\" is no single point, but has each structure converged again in HSE06. At each charge DFT relaxed starting structures about the site. Where a first round of those gave a form of the wanted sort, with an even number of electrons, a learned potential proposed more. The lowest form of that sort was taken, which needn't be the lowest in the cell. Where hops were searched, it then settled, step by step, into any lower minimum that it reaches with its charge kept, either over less than 0.2 eV or, if that minimum is no hop away, by a way no higher than its lowest hop. The film wasn't annealed about it. At −1 it's the ion N³⁻ at the chosen O's site, or within 2.5 Å of it. At 0 that N has one hole, and at +1 it's bonded to a neighbouring O, wherever the two then lie. A lone N with two holes, or one that is bonded to several O, wasn't searched. A single hole counts as trapped if two atoms have at least 0.45 of its spin in r²SCAN, by Hirshfeld's moments. r²SCAN tends to spread a hole, and to distort the film too little about it. It may find none where a hybrid would, and the hybrids' single points may bind one too weakly. That, or a missed form, would make the correlation energy U too low. A formation energy has the Fermi level at the same method's conduction edge, counts N from ½N₂ and O from ½O₂ at rest, and has Kumagai and Oba's correction for a charge's images. A level (q/q′) is the Fermi level at which those charges' lowest forms tie. Unless they say otherwise, levels are counted from the same method's conduction edge in the perfect cell, with its atoms at rest, so a positive one is in the band. The valence edge is that cell's highest filled level, and a level under it means that the holes would rather be in the band. Two charges' forms may lie at different places, and what is calculated from both then includes the energy of that move. A site that has no such form, as one that traps nothing, has no value. At 30 sites of ten such defects in three compositions, r²SCAN's search was repeated with up to twice the starts and other random shakes. Of their 55 forms, 51 kept their energy within 0.05 eV. The other four differed by 0.3 to 0.5 eV (20 to 35% of r²SCAN's mean gap), two each way, so a search can miss a lower form. In cells four times as large, relaxed again in r²SCAN at the lower cutoff and with no new search, 55 formation energies moved by 0.13 eV, and 39 levels by 0.12 (root mean squares; both about 9% of that gap). Those of charged added O, of two holes and of two trapped electrons moved by up to 0.5. At the same structures, 16 r²SCAN levels differed in VASP by 0.04 eV, and 47 formation energies by 0.08 (root mean squares; 3 and 6% of that gap). From each method's conduction edge, 27 two-electron levels of added O, and of N, F or Cl in an O's place, lay on average 0.60 eV higher in r²SCAN than in the RPA with G₀W₀'s edge, and 0.42 higher in HSE06 (20 and 14% of G₀W₀'s gap). DD-PBE0's and HISS's differed from the RPA's by 2 and 4% of it (root mean squares). No energy or level of this defect in an amorphous film was compared with a measurement, so those and their trends with composition are unchecked. In crystals, the enthalpies of making Zn₃N₂, GaN and InN from their metals' oxides and N₂, with O₂ given off, were compared with measured ones, at 298 K and with r²SCAN's harmonic modes. HSE06's were 8% too low (0.39 eV for each N; a root mean square), which misses our bar of 0.2 eV, DD-PBE0's 8%, r²SCAN's 6% and HISS's 3%. HSE06's changes between metals were off by 22% of the measured changes, within our bar of 50%. In crystalline ZnO, the (0/−1) level's depth under the conduction edge was compared with a measured optical threshold. HSE06's was 45% too shallow (0.95 eV), which misses our bar of 0.3 eV, r²SCAN's 72%, DD-PBE0's 30% and HISS's 27%, though a threshold can overstate a level's depth. There HSE06 puts most of the neutral form's hole on N, as is observed. The level's change between oxides is unchecked. HSE06's gap of amorphous InGaZnO₄ is 21% under measured ones, and DD-PBE0's and HISS's are 8 to 9% over."], "members": [{"member": "cell 2, site 145 (In2Ga)", "note": "The bare vacancy is shallow in r²SCAN.", "r²SCAN": 1.38, "HSE06": 1.46, "DD-PBE0": 1.11, "HISS": 0.9, "HSE06, relaxed": 1.44}, {"member": "cell 3, site 135 (In2Ga)", "r²SCAN": 0.98, "HSE06": 0.96, "DD-PBE0": 0.61, "HISS": 0.44, "HSE06, relaxed": 0.91}, {"member": "cell 3, site 82 (In3)", "r²SCAN": 1.17, "HSE06": 1.15, "DD-PBE0": 0.79, "HISS": 0.54, "HSE06, relaxed": 1.09}, {"member": "cell 4, site 139 (InGaZn2)", "r²SCAN": 1.01, "HSE06": 1.05, "DD-PBE0": 0.7, "HISS": 0.51, "HSE06, relaxed": 1.01}, {"member": "cell 5, site 82 (In3)", "r²SCAN": 1.46, "HSE06": 1.53, "DD-PBE0": 1.18, "HISS": 1.02, "HSE06, relaxed": 1.49}, {"member": "cell 5, site 86 (In4)", "r²SCAN": 0.33, "HSE06": 0.36, "DD-PBE0": 0.0, "HISS": -0.24}, {"member": "cell 6, site 148 (InZn2)", "r²SCAN": 0.93, "HSE06": 1.01, "DD-PBE0": 0.67, "HISS": 0.52, "HSE06, relaxed": 0.96}, {"member": "cell 7, site 103 (In4)", "r²SCAN": 0.43, "HSE06": 0.4, "DD-PBE0": 0.03, "HISS": -0.35, "HSE06, relaxed": 0.4}, {"member": "cell 7, site 147 (In3Ga)", "r²SCAN": 0.85, "HSE06": 0.88, "DD-PBE0": 0.53, "HISS": 0.33, "HSE06, relaxed": 0.81}], "agreement": {"margin": 0.05, "all methods": {"on_each_member's_sign": {"agree": 7, "disagree": 2}, "on_each_pair's_order": {"agree": 29, "disagree": 1, "too_close_to_tell": 6}}, "HSE06 against r²SCAN": {"on_each_member's_sign": {"agree": 9, "disagree": 0}, "on_each_pair's_order": {"agree": 32, "disagree": 0, "too_close_to_tell": 4}, "mean_difference": 0.0289, "mean_absolute_difference_as_percent_of_the_mean_size": 4.7, "mean_absolute_difference_in_changes_between_members_as_percent_of_their_mean_size": 11.5}, "DD-PBE0 against r²SCAN": {"on_each_member's_sign": {"agree": 7, "disagree": 0, "too_close_to_tell": 2}, "on_each_pair's_order": {"agree": 32, "disagree": 0, "too_close_to_tell": 4}, "mean_difference": -0.324, "mean_absolute_difference_as_percent_of_the_mean_size": 34.2, "mean_absolute_difference_in_changes_between_members_as_percent_of_their_mean_size": 13.5}, "HISS against r²SCAN": {"on_each_member's_sign": {"agree": 7, "disagree": 2}, "on_each_pair's_order": {"agree": 30, "disagree": 1, "too_close_to_tell": 5}, "mean_difference": -0.541, "mean_absolute_difference_as_percent_of_the_mean_size": 57.0, "mean_absolute_difference_in_changes_between_members_as_percent_of_their_mean_size": 28.1}, "HSE06, relaxed against r²SCAN": {"on_each_member's_sign": {"agree": 8, "disagree": 0}, "on_each_pair's_order": {"agree": 24, "disagree": 0, "too_close_to_tell": 4}, "mean_difference": -0.0125, "mean_absolute_difference_as_percent_of_the_mean_size": 4.1, "mean_absolute_difference_in_changes_between_members_as_percent_of_their_mean_size": 16.2}}}, {"quantity": "the energy of filling the same site's vacancy from ½N₂, from charge +2 to −1, with electrons at the conduction edge, in eV", "methods_and_checks": ["Plane-wave PAW DFT in our DFT code, in periodic amorphous cells of about 72 metal atoms that a learned potential quenched and r²SCAN relaxed. r²SCAN found the structures, and the hybrids are single points there. DD-PBE0 has 1/ε∞ of exact exchange, and HISS is a double range-separated hybrid. Each site is an O that was chosen at random, apart from its cell's others. \"HSE06, relaxed\" is no single point, but has each structure converged again in HSE06. At each charge DFT relaxed starting structures about the site. Where a first round of those gave a form of the wanted sort, with an even number of electrons, a learned potential proposed more. The lowest form of that sort was taken, which needn't be the lowest in the cell. Where hops were searched, it then settled, step by step, into any lower minimum that it reaches with its charge kept, either over less than 0.2 eV or, if that minimum is no hop away, by a way no higher than its lowest hop. The film wasn't annealed about it. At −1 it's the ion N³⁻ at the chosen O's site, or within 2.5 Å of it. At 0 that N has one hole, and at +1 it's bonded to a neighbouring O, wherever the two then lie. A lone N with two holes, or one that is bonded to several O, wasn't searched. A single hole counts as trapped if two atoms have at least 0.45 of its spin in r²SCAN, by Hirshfeld's moments. r²SCAN tends to spread a hole, and to distort the film too little about it. It may find none where a hybrid would, and the hybrids' single points may bind one too weakly. That, or a missed form, would make the correlation energy U too low. A formation energy has the Fermi level at the same method's conduction edge, counts N from ½N₂ and O from ½O₂ at rest, and has Kumagai and Oba's correction for a charge's images. A level (q/q′) is the Fermi level at which those charges' lowest forms tie. Unless they say otherwise, levels are counted from the same method's conduction edge in the perfect cell, with its atoms at rest, so a positive one is in the band. The valence edge is that cell's highest filled level, and a level under it means that the holes would rather be in the band. Two charges' forms may lie at different places, and what is calculated from both then includes the energy of that move. A site that has no such form, as one that traps nothing, has no value. At 30 sites of ten such defects in three compositions, r²SCAN's search was repeated with up to twice the starts and other random shakes. Of their 55 forms, 51 kept their energy within 0.05 eV. The other four differed by 0.3 to 0.5 eV (20 to 35% of r²SCAN's mean gap), two each way, so a search can miss a lower form. In cells four times as large, relaxed again in r²SCAN at the lower cutoff and with no new search, 55 formation energies moved by 0.13 eV, and 39 levels by 0.12 (root mean squares; both about 9% of that gap). Those of charged added O, of two holes and of two trapped electrons moved by up to 0.5. At the same structures, 16 r²SCAN levels differed in VASP by 0.04 eV, and 47 formation energies by 0.08 (root mean squares; 3 and 6% of that gap). From each method's conduction edge, 27 two-electron levels of added O, and of N, F or Cl in an O's place, lay on average 0.60 eV higher in r²SCAN than in the RPA with G₀W₀'s edge, and 0.42 higher in HSE06 (20 and 14% of G₀W₀'s gap). DD-PBE0's and HISS's differed from the RPA's by 2 and 4% of it (root mean squares). No energy or level of this defect in an amorphous film was compared with a measurement, so those and their trends with composition are unchecked. In crystals, the enthalpies of making Zn₃N₂, GaN and InN from their metals' oxides and N₂, with O₂ given off, were compared with measured ones, at 298 K and with r²SCAN's harmonic modes. HSE06's were 8% too low (0.39 eV for each N; a root mean square), which misses our bar of 0.2 eV, DD-PBE0's 8%, r²SCAN's 6% and HISS's 3%. HSE06's changes between metals were off by 22% of the measured changes, within our bar of 50%. In crystalline ZnO, the (0/−1) level's depth under the conduction edge was compared with a measured optical threshold. HSE06's was 45% too shallow (0.95 eV), which misses our bar of 0.3 eV, r²SCAN's 72%, DD-PBE0's 30% and HISS's 27%, though a threshold can overstate a level's depth. There HSE06 puts most of the neutral form's hole on N, as is observed. The level's change between oxides is unchecked. HSE06's gap of amorphous InGaZnO₄ is 21% under measured ones, and DD-PBE0's and HISS's are 8 to 9% over."], "members": [{"member": "cell 2, site 145 (In2Ga)", "r²SCAN": 2.26, "HSE06": 1.94, "DD-PBE0": 0.92, "HISS": 0.68, "HSE06, relaxed": 1.86}, {"member": "cell 3, site 135 (In2Ga)", "r²SCAN": 1.61, "HSE06": 1.3, "DD-PBE0": 0.29, "HISS": 0.36, "HSE06, relaxed": 1.17}, {"member": "cell 3, site 82 (In3)", "r²SCAN": 0.57, "HSE06": 0.13, "DD-PBE0": -0.91, "HISS": -1.1, "HSE06, relaxed": 0.04}, {"member": "cell 4, site 139 (InGaZn2)", "r²SCAN": 1.8, "HSE06": 1.65, "DD-PBE0": 0.64, "HISS": 0.62, "HSE06, relaxed": 1.49}, {"member": "cell 5, site 82 (In3)", "r²SCAN": 2.78, "HSE06": 2.56, "DD-PBE0": 1.56, "HISS": 1.64, "HSE06, relaxed": 2.45}, {"member": "cell 5, site 86 (In4)", "r²SCAN": 0.16, "HSE06": -0.32, "DD-PBE0": -1.36, "HISS": -1.64}, {"member": "cell 6, site 148 (InZn2)", "r²SCAN": 0.96, "HSE06": 0.8, "DD-PBE0": -0.22, "HISS": -0.32, "HSE06, relaxed": 0.69}, {"member": "cell 7, site 103 (In4)", "r²SCAN": 1.26, "HSE06": 0.78, "DD-PBE0": -0.26, "HISS": -0.64, "HSE06, relaxed": 0.72}, {"member": "cell 7, site 147 (In3Ga)", "r²SCAN": 0.04, "HSE06": -0.42, "DD-PBE0": -1.47, "HISS": -1.82, "HSE06, relaxed": -0.59}], "agreement": {"margin": 0.05, "all methods": {"on_each_member's_sign": {"agree": 4, "disagree": 4, "too_close_to_tell": 1}, "on_each_pair's_order": {"agree": 35, "disagree": 1}}, "HSE06 against r²SCAN": {"on_each_member's_sign": {"agree": 7, "disagree": 1, "too_close_to_tell": 1}, "on_each_pair's_order": {"agree": 35, "disagree": 0, "too_close_to_tell": 1}, "mean_difference": -0.336, "mean_absolute_difference_as_percent_of_the_mean_size": 26.4, "mean_absolute_difference_in_changes_between_members_as_percent_of_their_mean_size": 14.2}, "DD-PBE0 against r²SCAN": {"on_each_member's_sign": {"agree": 4, "disagree": 4, "too_close_to_tell": 1}, "on_each_pair's_order": {"agree": 35, "disagree": 0, "too_close_to_tell": 1}, "mean_difference": -1.36, "mean_absolute_difference_as_percent_of_the_mean_size": 107.1, "mean_absolute_difference_in_changes_between_members_as_percent_of_their_mean_size": 15.7}, "HISS against r²SCAN": {"on_each_member's_sign": {"agree": 4, "disagree": 4, "too_close_to_tell": 1}, "on_each_pair's_order": {"agree": 35, "disagree": 1}, "mean_difference": -1.52, "mean_absolute_difference_as_percent_of_the_mean_size": 119.4, "mean_absolute_difference_in_changes_between_members_as_percent_of_their_mean_size": 32.3}, "HSE06, relaxed against r²SCAN": {"on_each_member's_sign": {"agree": 6, "disagree": 0, "too_close_to_tell": 2}, "on_each_pair's_order": {"agree": 27, "disagree": 0, "too_close_to_tell": 1}, "mean_difference": -0.431, "mean_absolute_difference_as_percent_of_the_mean_size": 30.6, "mean_absolute_difference_in_changes_between_members_as_percent_of_their_mean_size": 14.1}}}]}